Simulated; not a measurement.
{"formula": "BaNdZn3GaO7", "space_group": "P6_3mc", "property": "refractive index and optical absorption", "method": {"name": "r²SCAN by independent particles, moved to HSE06's gap, without excitons, local fields, phonons or spin–orbit coupling", "program": "our DFT code"}, "notes": ["The 4f electrons of Nd are held in the core, so every transition from or to them is missing, and the real crystal can absorb light below these onsets.", "The onsets share the error of HSE06's gap. In our tests on six semiconductors with 4f electrons in the core, HSE06's gap was narrower than the measured one, mostly an edge of absorption, by 0.35 eV on average and by up to 0.6.", "The remaining notes are on the crystal's structure and ground state.", "Nd is calculated as trivalent, with its 4f electrons held in the core, so their moment and levels are left out. Its PAW file is pslibrary's, regenerated with an added f projector that was set by agreement with VASP.", "The gap in r²SCAN is usually too narrow, but the 4f levels that are left out, above all Pr's and Tb's, can really lie inside a wide gap, and make the real one narrower still."], "values": {"refractive_index_at_long_wavelengths": 1.88, "electronic_permittivity": 3.52, "refractive_index_at_589_nm": 1.91, "refractive_index_at_589_nm_by_polarisation": {"across c": 1.91, "along c": 1.92}, "birefringence_at_long_wavelengths": 0.011, "birefringence_at_589_nm": 0.011, "abbe_number": 31, "onset_of_direct_absorption_at_1_per_μm_eV": 3.94, "onset_above_band_gap_eV": 0.02, "onset_of_direct_absorption_at_10_per_μm_eV": 4.92, "direct_absorption_at_589_nm_per_μm": 0, "efficiency_of_an_ideal_solar_cell_0.5_μm_thick_by_direct_absorption_percent": 0.0}, "structure": {"cell": {"a": 6.419, "c": 10.514}, "sites": [["Ba", "2b", "1/3", "2/3", 0], ["Nd", "2b", "1/3", "2/3", 0.3438], ["Zn", "6c", 0.1692, 0.8308, 0.6562], ["Ga", "2a", 0, 0, 0.4068], ["O", "2a", 0, 0, 0.2282], ["O", "6c", 0.1549, 0.8451, 0.4673], ["O", "6c", 0.4945, 0.5055, 0.199]], "relaxed_in": "r²SCAN", "starting_structure": "a calculated one from the Open Quantum Materials Database"}, "ground_state": {"method": "r²SCAN", "program": "our DFT code", "energy_above_hull_meV_per_atom": 5, "magnetic_order_without_4f_moments": "none"}, "notes_on_the_results": {"notes": ["Every transition is moved up by 1.15 eV, which makes the least direct gap 3.92 eV, as in HSE06. That is also its band gap.", "The transition across r²SCAN's least direct gap, at Γ, is allowed: its Kane energy 2|p|²/m is 3.16 eV, as a mean over polarisations (4.7 across c and 0.00 along c). That is summed over the 4 transitions within about 0.03 eV of the lowest. Another strong transition lies only 0.14 eV higher, and isn't counted.", "Some polarisation reaches 1 per μm at 3.93 eV, and at 4.06 eV all of them do, a spread of 0.13 eV. By axis, it is first reached at 3.93 eV across c and 4.06 eV along c.", "Up to 11 eV, the mean ε₂, smoothed, has peaks of 3.9 at 8.2 eV and 3.4 at 9.5 eV."], "on_the_method": {"known_error": "We have no test with 4f electrons held in the core, and in our tests on 54 other crystals with direct gaps over 1.2 eV, it missed the refractive index measured below the gap by 3% on average."}}, "run_times": {"this_property": ["Our DFT code, HSE06 single point with band energies (26 atoms, 48 k-points, bands at 4 k-points): 5.2 min on 16 vCPUs (AMD EPYC).", "Our DFT code, r²SCAN single point with independent-particle optics, 2 runs (26 atoms, 75 k-points): 46 s (1 k-point for the optics, 62 empty bands) and 11 min (100 empty bands) on 4 vCPUs (AMD EPYC).", "Together these used 2.2 vCPU-hours."]}}